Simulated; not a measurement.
{"property": "formation energy and charge levels of a defect in a 2D semiconductor or insulator", "host": "monolayer PdSe₂ (pentagonal)", "formula": "PdSe2", "defect": "Si on a site of Pd", "symbol": "Si_Pd", "series": ["Atoms on a site of Pd, in monolayer PdSe₂, with what is put in changing", "Monolayers with Si on the site of a cation, with the host changing"], "method": "Plane-wave PAW DFT in our DFT code, on a free-standing monolayer that repeats only in its plane, with no symmetry and no vibrations. r²SCAN+rVV10 made 83 rough relaxations in a cell of 48 sites at one k-point, from different sites, remade bonds, random moves and net spins, and from the lowest neutral shapes among 120 relaxations in a learned potential. The search had no starts from the learned potential PET-MAD. In 3,051 other cases its starts gave a neutral form over 0.1 eV (4% of a typical gap) below the other first starts' in 1.0%, and such a form of another defect in 2.4%. That test covered only neutral states. r²SCAN+rVV10 relaxed the lowest few at each charge in the main cell of 72 sites at Γ, and HSE06, which has no dispersion here, relaxed the lowest few of those, and each charge's shape at the next. r²SCAN+rVV10 also tried HSE06's lowest. rev-vdW-DF2 relaxed only r²SCAN+rVV10's lowest, or failing that HSE06's. Each of these three functionals has its own lattice, which is held. Forces were brought under 0.025 eV/Å. The charges from −2 to +2 were tried. The screened hybrid is a single point on HSE06's structure. It is r²SCAN with a share of exact exchange that follows the sheet's calculated screening, from 7% at short range to 100% at long range. Spin–orbit coupling is only in the values that name it, which are single points with any moment along the normal. Each listed charge's lowest state in the main cell was tested by our DFT code's search for lower electronic states. A charged cell is corrected to a lone defect by our own form of the dielectric-slab correction (after Komsa and others, Phys. Rev. X 4, 031044), with r²SCAN+rVV10's static polarisabilities and the far atoms' potentials.", "lab_check_and_known_error": "This kind missed its lab check for levels, sites and ionisation energies, and passed it for the type of doping. The levels were measured by tunnelling in Mo and W dichalcogenides on substrates, while these sheets are free, and are themselves uncertain by 0.1 to 0.35 eV. With spin–orbit shifts added, HSE06's one-electron levels missed 21 measured depths by 0.30 eV on average (14% of the gap, against a mark of 10%), mostly by being shallower, and ordered 87% of clearly different pairs rightly. Its charge transition levels missed 12 by 0.29 eV (15%), the screened hybrid's by 0.27 (14%), and both ordered only 55% rightly. HSE06 had the measured type of doping in 24 of 26 cases, and the site, shape or spin in 10 of 14, some of them measured on thicker crystals, and two hosts' ionisation energies missed by 3% on average. Before doubtful measurements were set aside those were 25 of 29, 10 of 15 and, for three hosts, 6%. No formation energy was checked against a measurement. In r²SCAN+rVV10, and mostly in Mo and W dichalcogenides, a cell about twice as large moved formation energies and levels by 0.02 eV on average (under 1% of the mean energy or gap), though a shallow carrier's can move by 0.2. In that functional VASP repeated 49 formation energies to 0.02 eV on average (0.7% of their mean size), and 99 levels to under 0.01 eV (0.3% of the gap). In 59 cases from across this kind, a search with three times the starts found an HSE06 state that was over 0.1 eV lower (4% of a typical gap) at 10 of 195 charges, by up to 0.85 eV, though at none in a Mo or W dichalcogenide.", "definitions": "A defect counts as named while its guests stay near their sites and no other atom leaves its own by most of a bond. Other defects of the same atoms, such as swaps, weren't searched in full. Charge transition levels are thermodynamic, between the lowest shapes and spins found at each charge, and include the weakly screened energy of charging a sheet in vacuum. Of the band gaps, only the screened hybrid's and G₀W₀'s have that energy too, so a level just beyond another method's edge (a negative depth) can be inside a free sheet's gap. The screened hybrid's depths can be a few tenths of an eV too large, as its gap is mostly wider than G₀W₀'s and lacks spin–orbit coupling. A substrate or a dielectric would narrow the gap, and make donors and acceptors shallower. A carrier spreads over the cell if its mean weight on the outer half of the atoms is over 60% of that on all. A charge that is only such a carrier isn't counted, and a method that doesn't hold a charge has no value for its levels. A defect that is positive at mid-gap acts as a donor, and one that is negative as an acceptor, while a neutral one may still be a deep trap. There two charges are given where a level lies within 0.1 eV, and a neutral defect's spread carrier counts as given up. The screening length is 2π times the in-plane polarisability. One-electron levels are Kohn–Sham eigenvalues above that method's valence band, aligned by the far atoms with no charge correction. They're among the ten bands on either side of the last filled one, less those that spread over the cell. Without spin or spin–orbit coupling each holds two electrons. HSE06's solid reservoirs have r²SCAN+rVV10's cells, which are scaled to its own minimum unless they hold layers, chains or molecules. In a limit that is rich in one of the host's elements, the monolayer sets the other's, and no further compound is considered. A method in which the monolayer is unstable against its elements has no such limits. Heights count from the bent sheet, and nearest atoms are in Å from the defect's middle, with z along the normal. Moments are Hirshfeld's. A small v is a vacancy.", "notes": ["HSE06 suits metals poorly, so its formation energies that rest on metallic Pd are less sure, though the levels don't rest on that. In HSE06, r²SCAN+rVV10 and rev-vdW-DF2 that metal has a cohesion of about 3.0, 4.4 and 4.0 eV an atom.", "In r²SCAN+rVV10 neutral Si_Pd is metastable, since the same atoms are lower as another defect, which is described at the end. No barrier between them was calculated, and no other neutral value is of that form.", "In HSE06 the level to the charge +2 lies well inside the valence band, and isn't listed.", "At the charge -2, r²SCAN+rVV10 didn't hold a further electron at the defect."], "host_values": {"lattice_constants_Å": {"HSE06": [5.681, 5.846], "r²SCAN+rVV10": [5.642, 5.846], "rev-vdW-DF2": [5.678, 5.882]}, "bonds_in_HSE06_Å": {"Se–Se": [2.37], "Pd–Se": [2.43, 2.44]}, "band_gap_eV": {"HSE06": 2.21, "screened hybrid": 2.8, "r²SCAN+rVV10": 1.61, "rev-vdW-DF2": 1.39, "r²SCAN+rVV10 with spin–orbit coupling": 1.6, "G₀W₀ from r²SCAN, on HSE06's structure": 2.54}, "valence_band_from_the_vacuum_eV": {"HSE06": -5.97, "screened hybrid": -6.3, "r²SCAN+rVV10": -5.61, "rev-vdW-DF2": -5.6, "r²SCAN+rVV10 with spin–orbit coupling": -5.61}, "static_screening_length_in_r²SCAN+rVV10_Å": 28.5, "formation_energy_eV_per_formula_unit": {"HSE06": -1.3, "r²SCAN+rVV10": -0.51, "rev-vdW-DF2": -0.38}}, "formation_energy_when_neutral_eV": {"caution": "Some of these results are doubtful; see the notes after them.", "from diamond-structure Si and fcc Pd": {"HSE06": 2.13, "r²SCAN+rVV10": 1.68, "rev-vdW-DF2": 1.45}, "on the two limits": "They are lower bounds, since a guest's own compounds with the host's elements may form first, which can raise them by several eV.", "Se-rich, with Si from diamond-structure Si": {"HSE06": 0.83, "r²SCAN+rVV10": 1.17, "rev-vdW-DF2": 1.07}, "Pd-rich, with Si from diamond-structure Si": {"HSE06": 2.13, "r²SCAN+rVV10": 1.68, "rev-vdW-DF2": 1.45}, "notes_on_the_results": {"caution": ["At the charge 0 the same atoms were 0.2 eV lower as another defect, in r²SCAN+rVV10, which isn't counted."]}}, "charge_with_the_Fermi_level_at_mid_gap": {"HSE06": "0", "screened hybrid": "0", "r²SCAN+rVV10": "0", "rev-vdW-DF2": "0"}, "charges_stable_within_the_gap": {"HSE06": [1, 0], "screened hybrid": [1, 0, -1]}, "charge_transition_levels": [{"transition": "(+1/0)", "caution": "Some of these results are doubtful; see the notes after them.", "from_the_vacuum_eV": {"HSE06": -5.79, "screened hybrid": -5.75, "r²SCAN+rVV10": -5.69, "rev-vdW-DF2": -5.9, "r²SCAN+rVV10 with spin–orbit coupling": -5.69}, "above_the_valence_band_eV": {"HSE06": 0.18, "screened hybrid": 0.55, "r²SCAN+rVV10": -0.08, "rev-vdW-DF2": -0.3, "r²SCAN+rVV10 with spin–orbit coupling": -0.08}, "below_the_conduction_band_eV": {"HSE06": 2.03, "screened hybrid": 2.26, "r²SCAN+rVV10": 1.69, "rev-vdW-DF2": 1.69, "r²SCAN+rVV10 with spin–orbit coupling": 1.69}, "notes_on_the_results": {"caution": ["At the charge 0 the same atoms were 0.2 eV lower as another defect, in r²SCAN+rVV10, which isn't counted."]}}, {"transition": "(0/-1)", "caution": "Some of these results are doubtful; see the notes after them.", "from_the_vacuum_eV": {"HSE06": -3.59, "screened hybrid": -3.71, "r²SCAN+rVV10": -3.72, "rev-vdW-DF2": -3.85, "r²SCAN+rVV10 with spin–orbit coupling": -3.72}, "above_the_valence_band_eV": {"HSE06": 2.38, "screened hybrid": 2.59, "r²SCAN+rVV10": 1.89, "rev-vdW-DF2": 1.75, "r²SCAN+rVV10 with spin–orbit coupling": 1.88}, "below_the_conduction_band_eV": {"HSE06": -0.17, "screened hybrid": 0.21, "r²SCAN+rVV10": -0.28, "rev-vdW-DF2": -0.36, "r²SCAN+rVV10 with spin–orbit coupling": -0.28}, "notes_on_the_results": {"caution": ["At the charge 0 the same atoms were 0.2 eV lower as another defect, in r²SCAN+rVV10, which isn't counted. At the charge -1 the same atoms were 0.5 eV lower as another defect, in r²SCAN+rVV10's rough search, which isn't counted."]}}], "agreement_of_the_methods": "HSE06, r²SCAN+rVV10 and rev-vdW-DF2 agree on the sign of the formation energy from the elements, and span 0.68 eV, or 32% of the largest. HSE06, screened hybrid, r²SCAN+rVV10 and rev-vdW-DF2 agree on its charge at mid-gap. From the vacuum, the 4 functionals' (+1/0) levels span 0.21 eV, or 9% of HSE06's gap. From the vacuum, the 4 functionals' (0/-1) levels span 0.26 eV, or 12% of HSE06's gap.", "states": [{"charge": 1, "method": "HSE06", "net_spin_μB": 1, "structure": "One Si lies 0.44 Å along the normal and 0.14 Å sideways from a site of Pd, with 4 Se at 2.47 (×3) and 2.48 Å.", "largest_moments_μB": ["Si 0.52", "Se 0.10", "Se 0.09", "Se 0.06"], "Bader_charges_e": ["Si +1.23"], "one_electron_levels_in_the_gap_eV": {"HSE06": ["1.92: up, empty, 58% on Se, 27% on Pd, 15% on Si", "2.00: up, empty, 65% on Se, 33% on Pd", "2.15: up, empty, 59% on Se, 37% on Pd", "1.27: down, empty, 51% on Se, 36% on Si, 12% on Pd", "1.97: down, empty, 57% on Se, 31% on Pd, 12% on Si", "2.02: down, empty, 65% on Se, 32% on Pd"], "r²SCAN+rVV10 with spin–orbit coupling": ["0.83: empty", "1.33: empty", "1.40 (×3): empty", "1.54: empty"]}, "charge_correction_eV": 0.67, "nearest_atoms": ["Si 0.00 0.00 0.50", "Se 0.47 -2.12 -0.65", "Se 2.06 0.76 -0.66", "Se -0.76 2.32 0.85", "Se -2.37 -0.60 0.88", "Se 3.35 -0.64 0.76", "Se -3.55 0.76 -0.68", "Se -0.74 -3.55 0.81", "Se 0.49 3.67 -0.65"], "next_states_found": [{"higher_by_eV": {"HSE06": 0.03}, "net_spin_μB": 1, "structure": "One Se lies 1.86 Å inwards and 0.32 Å sideways from a site of Se, with 1 Se at 2.41 Å, 1 Si at 2.43 Å and 1 Pd at 2.45 Å. One Si lies 0.17 Å along the normal and 0.10 Å sideways from a site of Pd, with 4 Se at 2.43, 2.45, 2.48 and 2.54 Å. Those two sites are 2.43 Å apart. The sheet bends by 0.4 Å across the cell."}]}, {"charge": 0, "method": "HSE06", "net_spin_μB": 0, "structure": "One Si lies 0.87 Å along the normal and 0.31 Å sideways from a site of Pd, with 4 Se at 2.56 (×2), 2.61 and 2.64 Å. The sheet bends by 0.2 Å across the cell.", "Bader_charges_e": ["Si +0.86"], "one_electron_levels_in_the_gap_eV": {"HSE06": ["0.08: filled, 58% on Se, 26% on Si, 16% on Pd"], "r²SCAN+rVV10 with spin–orbit coupling": ["0.04 (×2): filled", "1.55 (×2): empty"]}, "nearest_atoms": ["Si 0.00 0.00 1.01", "Se 1.88 0.85 -0.59", "Se 0.33 -2.01 -0.55", "Se -2.52 -0.52 0.98", "Se -0.96 2.46 1.00", "Se 3.22 -0.54 0.78", "Se -3.67 0.85 -0.60", "Se -0.87 -3.46 0.87", "Se 0.31 3.73 -0.54"], "next_states_found": [{"higher_by_eV": {"HSE06": 0.11}, "net_spin_μB": 0, "structure": "One Se lies 1.65 Å inwards and 0.37 Å sideways from a site of Se, with 1 Se at 2.40 Å, 1 Pd at 2.44 Å and 1 Si at 2.53 Å. One Si lies 0.63 Å along the normal and 0.27 Å sideways from a site of Pd, with 4 Se at 2.53, 2.56, 2.60 and 2.71 Å. Those two sites are 2.43 Å apart. The sheet bends by 0.3 Å across the cell."}]}, {"charge": -1, "method": "HSE06", "net_spin_μB": 1, "structure": "One Si lies 0.74 Å along the normal and 0.50 Å sideways from a site of Pd, with 3 Se at 2.38, 2.54 and 2.64 Å. From it, that site's other neighbours are 1 Se at 2.80 Å. Of the host's atoms, these have drawn apart: Se–Se from 2.37 to 2.96 Å.", "largest_moments_μB": ["Se 0.48", "Se 0.37"], "Bader_charges_e": ["Si +0.96"], "one_electron_levels_in_the_gap_eV": {"HSE06": ["0.15: up, filled, 79% on Se, 17% on Pd", "0.44: up, filled, 57% on Se, 31% on Si, 12% on Pd", "0.87: up, filled, 85% on Se, 13% on Pd", "0.17: down, filled, 79% on Se, 17% on Pd", "0.47: down, filled, 56% on Se, 31% on Si, 12% on Pd", "2.21: down, empty, 68% on Se, 31% on Pd"], "r²SCAN+rVV10 with spin–orbit coupling": ["0.08 (×2): filled", "0.37 (×2): filled", "0.82: filled", "1.57: empty"]}, "charge_correction_eV": 0.69, "nearest_atoms": ["Si 0.00 0.00 -0.81", "Se -1.38 -0.87 0.93", "Se 2.58 0.55 -0.76", "Se -0.29 2.11 0.57", "Se 1.21 -2.51 -1.06", "Se -3.05 0.69 -0.95", "Se 3.90 -0.83 0.67", "Se 1.05 3.51 -0.79", "Se 0.04 -3.71 0.60"], "next_states_found": [{"higher_by_eV": {"HSE06": 0.07}, "net_spin_μB": 1, "structure": "One Se lies 1.79 Å inwards and 0.49 Å sideways from a site of Se, with 1 Si at 2.46 Å, 1 Pd at 2.47 Å and 1 Se at 2.50 Å. One Si lies 0.58 Å along the normal and 0.29 Å sideways from a site of Pd, with 4 Se at 2.46, 2.56, 2.58 and 2.74 Å. Those two sites are 2.43 Å apart. The sheet bends by 0.3 Å across the cell."}, {"higher_by_eV": {"HSE06": 0.08}, "net_spin_μB": 1, "structure": "One Si lies 0.90 Å along the normal and 0.29 Å sideways from a site of Pd, with 4 Se at 2.54 (×2), 2.58 and 2.60 Å. The sheet bends by 0.3 Å across the cell."}]}], "lowest_neutral_shapes_of_the_search": [{"method": "r²SCAN+rVV10, roughly, in the small cell", "above_the_lowest_eV": 0.0, "net_spin_μB": 0, "structure": "One Si lies 0.86 Å along the normal and 0.30 Å sideways from a site of Pd, with 4 Se at 2.54, 2.56 and 2.62 (×2) Å."}, {"method": "r²SCAN+rVV10, roughly, in the small cell", "above_the_lowest_eV": 0.08, "net_spin_μB": 0, "structure": "One Se lies 1.74 Å inwards and 0.37 Å sideways from a site of Se, with 1 Se at 2.41 Å, 1 Pd at 2.44 Å and 1 Si at 2.52 Å. One Si lies 0.59 Å along the normal and 0.28 Å sideways from a site of Pd, with 4 Se at 2.52, 2.56, 2.62 and 2.67 Å. Those two sites are 2.42 Å apart. The sheet bends by 0.4 Å across the cell."}, {"method": "r²SCAN+rVV10, roughly, in the small cell", "above_the_lowest_eV": 0.25, "net_spin_μB": 0, "structure": "One Se lies 1.78 Å inwards and 0.43 Å sideways from a site of Se, with 1 Se at 2.41 Å, 1 Pd at 2.49 Å and 1 Si at 2.50 Å. One Si lies 0.57 Å along the normal and 0.20 Å sideways from a site of Pd, with 4 Se at 2.50, 2.53, 2.58 and 2.76 Å. Those two sites are 2.45 Å apart. The sheet bends by 0.3 Å across the cell."}], "the_same_neutral_atoms_as_another_defect": {"lower_by_eV": {"HSE06": -0.05, "r²SCAN+rVV10": 0.17}, "method": "HSE06", "net_spin_μB": 0, "structure": "One Se lies 1.32 Å outwards and 0.41 Å sideways from a site of Se, with 1 Si at 2.18 Å and 1 Pd at 2.53 Å. From it, that site's other neighbours are 1 Se at 3.70 Å. One Si lies 0.44 Å inwards and 0.87 Å sideways from a site of Se, with 4 Se at 2.18, 2.35, 2.45 and 2.53 Å. A site of Pd is empty, and around it Se–Se is 3.40 and 3.81 Å, against 3.33 and 3.55 Å in the perfect sheet. Those two sites are 2.44 Å apart. The sheet bends by 0.4 Å across the cell."}, "run_times": ["r²SCAN+rVV10 single point in our DFT code (48 atoms): 26 s on 4 vCPUs (AMD EPYC).", "r²SCAN+rVV10 rough relaxations of the search, up to eight in turn, in our DFT code, 20 runs (48 atoms): 105 to 3,394 s each on 4 vCPUs (AMD EPYC 9755).", "relaxations with a learned potential, and not DFT (48 atoms): 9 s on one shared H100.", "r²SCAN+rVV10 single point in our DFT code, 6 runs (72 atoms): 30 to 202 s each on 16 vCPUs (AMD EPYC, AMD EPYC 9755).", "r²SCAN+rVV10 relaxation in our DFT code, 12 runs (72 atoms): 183 to 429 s each on 16 vCPUs (AMD EPYC 9755, Intel Xeon Platinum 8375C).", "HSE06 single point in our DFT code (72 atoms): 16 s on one H200.", "HSE06 relaxation in our DFT code, 14 runs (72 atoms): 12 to 26 s each on one H100.", "r²SCAN+rVV10 search for a lower electronic state in our DFT code, 8 runs (72 atoms): 217 to 572 s each on 16 vCPUs (AMD EPYC 9755, Intel Xeon 6975P-C).", "HSE06 search for a lower electronic state in our DFT code, 7 runs (72 atoms): 30 to 47 s each on one H100.", "screened hybrid single point in our DFT code (72 atoms): 26 s on one H200.", "screened hybrid single point with a search for a lower electronic state in our DFT code, 4 runs (72 atoms): 37 to 71 s each on one H100.", "rev-vdW-DF2 single point in our DFT code (72 atoms): 23 s on 16 vCPUs (AMD EPYC).", "rev-vdW-DF2 relaxation with a search for a lower electronic state in our DFT code, 4 runs (72 atoms): 125 to 362 s each on 16 vCPUs (AMD EPYC 9755).", "r²SCAN+rVV10 spin–orbit single point in our DFT code (72 atoms): 11 s on one H200.", "r²SCAN+rVV10 spin–orbit single point with a search for a lower electronic state in our DFT code, 4 runs (72 atoms): 17 to 33 s each on one H100."]}